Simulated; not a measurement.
{"formula": "Ba2GaGeN", "space_group": "P2_1/m", "property": "point defect", "of": {"defect": "Si on Ga's site"}, "method": {"name": "HSE06 supercell at one k-point, with the atoms held where r²SCAN+rVV10 left them after a search in PBEsol, and corrected for its size", "program": "VASP 6.6.1, with our DFT code for the band gap and the permittivities, and pydefect 0.10.1 for the correction", "known_error": "Twenty donors' levels were 0.13 eV from measured ones on average, but the eight deeper than 0.1 eV were 0.3 off and the worst 1.2; those tests had no host whose gap r²SCAN closes."}, "notes": ["Charges from +1 to −1 were calculated, in a supercell of 50 atoms whose images lie 10.6 Å apart. There, at one mean-value k-point, away from Γ, VASP relaxed nine defect structures with PBEsol, and then, with r²SCAN+rVV10, the best at each charge that the defect held. A relaxation stops, often at its first step in the second functional, once it is predicted to gain under 4 meV more in the first or 8 meV in the second, and that gain is counted. One that runs out of steps may have up to 50 meV left. The size correction (after Kumagai and Oba) uses a static permittivity of 16 to 39 by axis, from our DFT code's perturbation theory with r²SCAN. That functional gives this crystal a direct gap of only 0.51 eV, so the permittivity is a rough one, from a coarse k-mesh that avoids the points of high symmetry.", "Only the nearest neighbours are listed, so longer bonds may be left out.", "A shallow level's depth isn't the hybrid's own, since the model takes its mass and permittivity from the study in r²SCAN."], "caution": "Some of these results are doubtful; see the notes after them.", "structure": {"cell": {"a": 7.246, "b": 4.184, "c": 9.265, "beta": 108.86}, "sites": [["Ba", "2e", 0.1887, 0.25, 0.3819], ["Ba", "2e", 0.2033, 0.25, 0.9609], ["Ga", "2e", 0.5398, 0.25, 0.754], ["Ge", "2e", 0.6575, 0.25, 0.297], ["N", "2e", 0.8146, 0.25, 0.8281]], "relaxed_in": "r²SCAN+rVV10", "starting_structure": "a measured one from the Crystallography Open Database"}, "values": {"host_band_gap_eV": 0.38, "stable_charges": [1, 0], "transition_levels": [{"charges": "+1/0", "above_valence_band_eV": 0.38, "below_conduction_band_eV": 0.0, "kind": "shallow donor"}]}, "ground_state": {"method": "r²SCAN+rVV10", "program": "our DFT code", "energy_above_hull_meV_per_atom": 0, "magnetic_order": "none"}, "notes_on_the_results": {"notes": ["VASP then ran HSE06 on two of the defect's structures and on the perfect cell, with the atoms held. Those are the states that were stable in r²SCAN or might become so, and the hybrid hasn't tested any other charge. The valence-band top is the perfect cell's highest level, moved by r²SCAN's step from its k-point to the true top, and the gap of 0.4 eV is HSE06's by our DFT code.", "As the Fermi level rises through the gap, the defect's charge goes from +1 to 0. (+1/0) is shallow: no deeper state of its electron was found, and a hydrogen-like model with a calculated band mass of 0.46 free-electron masses binds it by under 0.01 eV. No negative state was found to be stable in the gap.", "Counting from the valence-band top, the study from r²SCAN+rVV10's energies, in the same gap, has (+1/0) shallow, under 0.01 eV from the conduction-band bottom by a hydrogen-like model.", "At a charge of +1, it has 1 N at 1.69 Å and 2 Ge at 2.43 Å, where Ga had 1 N at 1.89 Å and 2 Ge at 2.49 Å.", "In HSE06 some of the charge is in a band at a charge of 0, so that state is left out.", "At a charge of −1 the extra electrons spread widely from each of the search's usual starting structures that settled in PBEsol, whose conduction band lies too low. So three distorted starting structures were relaxed again at a k-point where that band lies 0.33 eV higher. None gave a settled structure with those electrons localised in the gap. A DX centre isn't ruled out.", "These further numbers aren't settled. A state at a charge of 0 isn't counted, since some of the charge is in a band. If it is counted, then by HSE06's own states, at +1 and 0, (+1/0) lies 0.07 eV inside the conduction band. The energy of so spread an electron depends on the cell. At its one k-point, the perfect crystal's lowest empty level lies 0.31 eV above the conduction-band bottom, and the electron gains up to 0.10 eV by exchange with itself.", "In r²SCAN+rVV10 the crystal's bands meet or nearly do, so its step to the valence-band top is rough.", "The remaining notes are on the crystal's structure and ground state.", "In r²SCAN+rVV10, a gap as narrow as this crystal's is often half the real one, or less."]}, "run_times": {"this_property": ["Our DFT code, r²SCAN single point, 2 runs (10 atoms): 8 s (36 k-points) and 14 s (144 k-points) on 4 vCPUs (AMD EPYC).", "Our DFT code, r²SCAN single point with band energies (10 atoms, 96 k-points, bands at 160 k-points): 14 s on 16 vCPUs (AMD EPYC).", "Our DFT code, r²SCAN single point with band energies, 2 runs (10 atoms, 96 k-points): 13 s (bands at 15 k-points) and 14 s (bands at 22 k-points) on 4 vCPUs (AMD EPYC).", "Our DFT code, HSE06 single point with band energies, 4 runs (10 atoms, 70 k-points): from 3.0 min (bands at 2 k-points) to 6.0 min (bands at 14 k-points) on 16 vCPUs (AMD EPYC), summing to 18 min.", "Our DFT code, r²SCAN single point with band energies (10 atoms, 72 k-points, bands at 4 k-points): 13 s on 4 vCPUs (AMD EPYC).", "Our DFT code, r²SCAN DFPT permittivity and Born charges with their ground state (10 atoms, 36 k-points): 2.1 min on 16 vCPUs (AMD EPYC).", "Our DFT code, r²SCAN DFPT Γ-point phonons with their ground state (10 atoms, 36 k-points): 7.4 min on 16 vCPUs (AMD EPYC).", "pydefect, finite-size charge corrections, 9 runs: 2 to 3 s each on 4 vCPUs (AMD EPYC), summing to 19 s.", "Its runs, timed or not, include those on the perfect crystal, and the semilocal search for the defect's structures."]}}